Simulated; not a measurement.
{"material": "amorphous Sb₂₈Ge₂₄Te₂₆S₂₂", "family": "selector and phase-change alloys", "design": {"base": "Sb", "second": "Te", "second_percent": 26, "third": "S", "third_percent": 22, "fourth": "Ge", "fourth_percent": 24}, "nominal_atomic_percent": {"Ge": 24.0, "S": 22.0, "Sb": 28.0, "Te": 26.0}, "method": "One cell of this glass, which learned potentials quenched from the melt and DFT then relaxed. One cell's values scatter about the glass's. The melts were cooled under a load, which was chosen to bring six trial glasses near their measured densities. So fast a quench leaves more disorder than a real glass has, and the composition may really crystallise or unmix. VASP then calculated the cells in r²SCAN+rVV10 at one k-point, without spin. A cell counts as relaxed if no force is over 0.15 eV/Å. A learned potential proposes how the ions follow a strain or a field, and directions in which it slides are pinned. That can leave one cell's modulus a fifth too high. The moduli are Voigt's averages, an upper bound. Neighbours are counted within 0.4 Å of the sum of their covalent radii but not across four-membered rings, and their means are over the atoms. The mean bond length averages each kind of bond's median. The formation energy is from the elements' crystals and molecules, whose runs had their own cutoff and k-meshes, with no correction. The electrons' responses are plain r²SCAN's. The spectrum is of independent electrons on a finer mesh, with the empty bands raised by HSE06's shift. Tauc's line is fitted where α is 100,000 to 400,000 per cm. The index is at 1550 nm, from that spectrum alone. The index leaves out the defects' absorption, below the Tauc gap or under 0.25 eV in r²SCAN. A nearly gapless cell's index can be a fifth from the others'.", "check_against_measurements": {"summary": "Against measurements on chalcogenide films and glasses, this method's mean error, and its root-mean-square error in a change, were: density 3% low and 4% (32 cases, and 1 with no value); Young's modulus 14% low and 20% (32 cases); index 7% high and 11% (18 cases); dielectric constant κ 4% high and 24% (8 cases, and 2 with no value); Tauc gap 22% low and 29% (27 cases). Over amorphous materials of all sorts, they were 1% high and 2% for 50 bond lengths, and 1% high and 13% for 53 coordination numbers. Between like materials the Tauc gap did no better than predicting no change. There were too few cases to judge dielectric constant κ. No formation energy or thermal conductivity was compared.", "properties": {"density": {"bar": "met", "least_change_taken_as_resolved": "10%"}, "Young's modulus": {"bar": "missed, with an error in a change of 20%, against a bar of 13% and 44% for predicting no change", "least_change_taken_as_resolved": "22%"}, "refractive index": {"bar": "missed, with an error in a change of 11%, against a bar of 3.5% and 22% for predicting no change", "least_change_taken_as_resolved": "13%"}, "mean bond length": {"bar": "missed, with an error in a change of 2.7% among films, against a bar of 2% and 22% for predicting no change", "least_change_taken_as_resolved": "4%"}, "mean coordination number": {"bar": "missed, with an error in a change of 13% (15% among films), against a bar of 10% and 69% for predicting no change", "least_change_taken_as_resolved": "17%"}}, "failed": {"Tauc gap, between like materials": "an error in a change of 29%, against a bar of 9% and 24% for predicting no change"}}, "atoms_in_the_cell": {"Ge": 24, "S": 22, "Sb": 28, "Te": 26}, "density_g_per_cm3": 4.987, "youngs_modulus_gpa": 24.152, "mean_coordination": 2.82, "mean_bond_length_angstrom": 2.649, "formation_energy_ev_per_atom": -0.022, "static_dielectric_constant": 23.436, "refractive_index": 4.25, "tauc_gap_ev": 0.67, "bulk_modulus_gpa": 16.859, "shear_modulus_gpa": 9.575, "electronic_dielectric_constant": 14.813, "hse06_gap_between_levels_at_gamma_ev": 0.62, "failures": [], "structure_from_the_learned_potential": {"cubic_cell_side_angstrom": 14.388, "positions_angstrom": {"Ge": [[7.509, 10.266, 4.807], [5.711, 1.713, 0.641], [12.621, 1.918, 6.308], [12.716, 1.726, 11.191], [9.721, 3.138, 1.688], [8.35, 7.682, 11.183], [7.076, 10.545, 9.503], [6.494, 2.448, 6.674], [11.539, 4.74, 1.228], [12.561, 5.561, 3.412], [3.008, 3.402, 7.338], [1.976, 12.628, 8.699], [13.307, 5.533, 7.264], [5.434, 3.95, 9.689], [5.76, 13.95, 12.075], [11.571, 9.827, 3.376], [0.672, 9.741, 6.818], [12.91, 13.254, 5.256], [1.357, 12.732, 12.03], [9.65, 3.514, 12.105], [9.012, 2.934, 9.71], [11.105, 5.317, 13.2], [12.924, 7.877, 4.355], [1.88, 4.951, 10.42]], "S": [[7.599, 1.189, 9.964], [11.244, 0.336, 5.352], [0.918, 5.206, 5.95], [7.254, 9.622, 11.578], [12.833, 12.046, 7.134], [2.708, 2.137, 2.548], [4.805, 2.035, 8.322], [3.616, 5.259, 8.736], [0.662, 8.703, 4.188], [4.23, 3.104, 11.865], [5.619, 13.986, 0.039], [2.511, 8.286, 7.247], [7.728, 12.77, 12.183], [2.195, 11.806, 6.474], [0.329, 6.368, 9.117], [10.818, 1.666, 12.6], [6.958, 5.964, 11.658], [1.849, 5.556, 2.449], [12.697, 7.745, 6.622], [10.695, 1.161, 1.966], [11.049, 5.872, 9.348], [13.102, 5.065, 12.097]], "Sb": [[7.297, 5.957, 14.144], [9.558, 7.38, 5.694], [9.19, 11.789, 8.442], [0.054, 8.999, 12.875], [0.828, 5.455, 0.176], [3.419, 3.053, 14.321], [0.334, 4.026, 3.681], [8.538, 4.138, 3.847], [9.306, 13.87, 10.638], [9.913, 10.27, 1.238], [9.639, 7.826, 8.82], [3.144, 10.573, 0.667], [9.165, 12.52, 2.839], [6.446, 11.647, 2.821], [4.311, 10.434, 6.736], [5.838, 7.804, 2.698], [10.06, 10.218, 5.543], [7.885, 3.143, 14.08], [3.967, 11.848, 12.611], [4.255, 1.409, 4.363], [2.445, 7.153, 5.046], [6.69, 7.852, 5.705], [1.144, 0.168, 2.229], [13.919, 13.913, 8.364], [3.043, 1.157, 10.904], [12.83, 7.022, 10.618], [3.656, 9.688, 10.791], [9.267, 14.124, 0.477]], "Te": [[4.881, 4.12, 5.132], [9.095, 6.756, 2.795], [11.17, 12.22, 13.955], [0.409, 11.492, 14.249], [11.126, 4.217, 5.214], [11.019, 10.121, 9.815], [4.922, 12.099, 9.271], [11.191, 1.82, 8.83], [7.855, 4.485, 7.926], [1.011, 10.353, 9.819], [13.3, 11.786, 3.209], [12.865, 13.331, 10.911], [1.492, 0.781, 13.278], [13.424, 7.634, 0.746], [3.86, 9.548, 3.799], [6.307, 9.583, 0.604], [13.595, 3.142, 0.773], [6.218, 8.275, 8.446], [10.342, 7.797, 12.957], [2.63, 7.96, 13.056], [0.621, 0.479, 5.119], [4.773, 5.516, 0.926], [6.715, 1.235, 3.048], [6.441, 12.415, 5.91], [3.135, 12.719, 2.732], [1.04, 2.546, 9.372]]}}, "structure_relaxed_by_dft": {"cubic_cell_side_angstrom": 14.51, "positions_angstrom": {"Ge": [[7.585, 10.441, 4.804], [5.856, 1.694, 0.679], [13.009, 1.71, 6.655], [12.779, 1.604, 11.241], [9.844, 3.243, 1.663], [8.454, 7.76, 11.207], [7.226, 10.686, 9.697], [6.58, 2.378, 6.95], [11.656, 4.865, 1.165], [12.683, 5.7, 3.329], [3.021, 3.397, 7.384], [2.126, 12.796, 8.707], [13.393, 5.542, 7.197], [5.407, 3.833, 9.822], [5.717, 14.026, 12.306], [11.615, 9.96, 3.438], [0.81, 9.796, 7.021], [13.165, 13.347, 5.228], [1.304, 12.805, 12.172], [9.838, 3.51, 12.247], [9.062, 2.954, 9.894], [11.247, 5.376, 13.24], [13.048, 8.0, 4.356], [1.828, 4.987, 10.445]], "S": [[7.567, 1.303, 10.244], [11.558, 0.346, 5.481], [0.953, 5.329, 5.881], [7.636, 9.806, 11.771], [13.064, 12.052, 7.051], [2.941, 2.17, 2.712], [4.756, 1.963, 8.43], [3.643, 5.22, 8.82], [0.66, 8.837, 4.222], [4.039, 3.123, 12.041], [5.759, 14.078, 0.188], [2.652, 8.284, 7.278], [7.719, 12.885, 12.378], [2.28, 11.781, 6.561], [0.335, 6.388, 9.109], [10.999, 1.681, 12.813], [7.007, 6.047, 11.682], [1.895, 5.549, 2.406], [12.726, 7.74, 6.587], [10.715, 1.235, 2.062], [11.148, 5.902, 9.302], [13.23, 5.093, 12.118]], "Sb": [[7.283, 6.036, 14.146], [9.451, 7.419, 5.537], [9.245, 12.009, 8.577], [0.055, 9.032, 12.854], [0.87, 5.509, 0.125], [3.56, 2.975, 0.015], [0.301, 4.091, 3.634], [8.727, 4.326, 3.833], [9.298, 14.022, 10.834], [9.898, 10.39, 1.292], [9.641, 7.864, 8.782], [3.179, 10.43, 0.613], [9.21, 12.654, 2.913], [6.424, 11.923, 2.919], [4.499, 10.462, 6.814], [5.572, 7.943, 2.734], [10.116, 10.237, 5.665], [7.999, 3.239, 14.193], [3.869, 12.005, 12.846], [4.43, 1.425, 4.557], [2.452, 7.279, 5.02], [6.591, 8.056, 5.543], [1.235, 0.359, 2.3], [14.038, 13.881, 8.404], [2.882, 1.099, 11.159], [12.92, 7.017, 10.578], [3.855, 9.952, 10.884], [9.32, 14.281, 0.548]], "Te": [[5.044, 4.11, 5.383], [9.183, 6.87, 2.631], [11.129, 12.297, 14.104], [0.362, 11.43, 14.319], [11.347, 4.241, 5.077], [11.073, 10.191, 9.765], [5.137, 12.303, 9.434], [11.111, 1.65, 8.98], [7.864, 4.542, 8.176], [1.186, 10.49, 9.886], [13.272, 11.99, 3.084], [12.789, 13.324, 10.87], [1.297, 0.686, 13.513], [13.62, 7.661, 0.678], [3.818, 9.798, 3.885], [6.231, 9.757, 0.67], [13.705, 3.252, 0.712], [6.397, 8.483, 8.586], [10.398, 7.833, 13.023], [2.669, 8.049, 13.042], [0.778, 0.428, 5.287], [4.728, 5.51, 0.692], [6.825, 1.364, 3.107], [6.435, 12.588, 5.963], [2.887, 12.696, 2.663], [1.04, 2.482, 9.473]]}}, "run_times": ["melt and quench on a learned NEP in LAMMPS, and an anneal on PET-MAD-S 1.6, 6 runs (100 atoms): 959 to 1,276 s each on 4 vCPUs (AMD EPYC).", "r²SCAN+rVV10 relaxation in VASP, 6 runs (100 atoms): 801 to 1,742 s each on 16 vCPUs (AMD EPYC, Intel Xeon).", "r²SCAN response to a field in VASP, 3 runs (100 atoms): 1,562 to 3,584 s each on 16 vCPUs (AMD EPYC, Intel Xeon).", "r²SCAN+rVV10 force constants in VASP, 3 runs (100 atoms): 493 to 848 s each on 16 vCPUs (AMD EPYC, Intel Xeon).", "r²SCAN+rVV10 elastic constants in VASP, 6 runs (100 atoms): 999 to 1,289 s each on 16 vCPUs (AMD EPYC, Intel Xeon).", "HSE06 levels in VASP, 4 runs (100 atoms): 136 to 181 s each on 16 vCPUs (AMD EPYC, Intel Xeon).", "r²SCAN optical spectrum in VASP, 4 runs (100 atoms): 513 to 1,584 s each on 16 vCPUs (AMD EPYC).", "r²SCAN response to a field in VASP, with no result: 13,401 s on 16 vCPUs (AMD EPYC)."]}